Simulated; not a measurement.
{"series": "Al(N(CH3)2)(CH3)*, on the clean faces of conductors", "what_changes": "the face", "about": "These values are gathered from the members' own records, and the series may have further members that aren't given here. A pair of members is compared in the methods that have both. The methods disagree on it if two put it in opposite orders, each by more than any stated margin, and it's otherwise too close to tell if one is within that margin. Signs are counted likewise. A percentage is null where the mean size is within the margin. Agreement between methods doesn't show that they're right.", "quantities": [{"quantity": "the energy of Al(solid) + 3 CH4(g) + NH3(g) → Al(N(CH3)2)(CH3)* + 3 H2(g), in eV", "methods_and_checks": ["Plane-wave PAW DFT. rev-vdW-DF2 made the structures and vibrations, from starts that learned potentials proposed, and r²SCAN+rVV10, optB88-vdW and RPBE are single points on those structures. optB88-vdW is close kin to rev-vdW-DF2, so their agreement shows little, and RPBE has no dispersion, so it binds large fragments too weakly. A star marks what is adsorbed. Each fragment is alone in its cell on a clean face, where a film that grows is crowded and rough. Energies are electronic, with no zero-point energy unless they say so. Against 9 binding energies of H, O and small molecules on Ru, Rh and Ir, derived from measurements, the mean absolute error was 0.33 eV (29% of the mean size) in rev-vdW-DF2, 0.49 (43%) in r²SCAN+rVV10, 0.33 (29%) in optB88-vdW and 0.29 (25%) in RPBE. In rev-vdW-DF2, all of them were too strong. RPBE's error is mostly that of NH₃ and two alkanes, which it binds too weakly or not at all. In rev-vdW-DF2, 7 differences between them of over 0.2 eV (0.61 on average) were 25% off, and 100% had the right sign. So rev-vdW-DF2 missed our pass mark (0.2 eV and 25%, with differences under 50% off and 85% right in sign). Trends between faces are barely tested. No measured case had a halogen, a precursor or a large ligand, or was on Mo or a compound. In all 26 whole reactions that were checked against tabulated enthalpies (of metal halides, carbonyls and RuO₄), all four methods put the way from the gaseous precursor to the film too far uphill, by a mean 1.6 to 1.9 eV a molecule (47% to 57% of the mean size). Their spread doesn't show this error, and how it's shared among the steps is unknown."], "members": [{"member": "Al₃Sc(111)", "rev-vdW-DF2": 0.8, "r²SCAN+rVV10": 1.04, "optB88-vdW": 0.57, "RPBE": 2.14}, {"member": "Al₃Ta(110)", "rev-vdW-DF2": 0.72, "r²SCAN+rVV10": 0.9, "optB88-vdW": 0.54, "RPBE": 2.07}, {"member": "Al₃Ti(110)", "rev-vdW-DF2": 0.52, "r²SCAN+rVV10": 0.7, "optB88-vdW": 0.34, "RPBE": 1.86}, {"member": "D0₂₃-ZrAl₃(110)", "rev-vdW-DF2": 0.48, "r²SCAN+rVV10": 0.7, "optB88-vdW": 0.31, "RPBE": 1.82}, {"member": "Mo(110)", "rev-vdW-DF2": 0.13, "r²SCAN+rVV10": 0.25, "optB88-vdW": -0.06, "RPBE": 1.68}, {"member": "Mo(111)", "rev-vdW-DF2": -0.71, "r²SCAN+rVV10": -0.77, "optB88-vdW": -0.81, "RPBE": 0.9}, {"member": "Mo(321)", "rev-vdW-DF2": -0.43, "r²SCAN+rVV10": -0.41, "optB88-vdW": -0.57, "RPBE": 1.19}, {"member": "W(110)", "rev-vdW-DF2": -0.08, "r²SCAN+rVV10": -0.04, "optB88-vdW": -0.25, "RPBE": 1.46}, {"member": "γ-TiAl(110)", "rev-vdW-DF2": 0.44, "r²SCAN+rVV10": 0.59, "optB88-vdW": 0.25, "RPBE": 1.74}], "agreement": {"margin": 0.05, "all methods but RPBE": {"on_each_member's_sign": {"agree": 7, "disagree": 1, "too_close_to_tell": 1}, "on_each_pair's_order": {"agree": 33, "disagree": 0, "too_close_to_tell": 3}}, "all methods": {"on_each_member's_sign": {"agree": 5, "disagree": 4}, "on_each_pair's_order": {"agree": 33, "disagree": 0, "too_close_to_tell": 3}}, "r²SCAN+rVV10 against rev-vdW-DF2": {"on_each_member's_sign": {"agree": 8, "disagree": 0, "too_close_to_tell": 1}, "on_each_pair's_order": {"agree": 34, "disagree": 0, "too_close_to_tell": 2}, "mean_difference": 0.121, "mean_absolute_difference_as_percent_of_the_mean_size": 28.1, "mean_absolute_difference_in_changes_between_members_as_percent_of_their_mean_size": 19.4}, "optB88-vdW against rev-vdW-DF2": {"on_each_member's_sign": {"agree": 8, "disagree": 1}, "on_each_pair's_order": {"agree": 33, "disagree": 0, "too_close_to_tell": 3}, "mean_difference": -0.172, "mean_absolute_difference_as_percent_of_the_mean_size": 36.0, "mean_absolute_difference_in_changes_between_members_as_percent_of_their_mean_size": 6.5}, "RPBE against rev-vdW-DF2": {"on_each_member's_sign": {"agree": 6, "disagree": 3}, "on_each_pair's_order": {"agree": 34, "disagree": 0, "too_close_to_tell": 2}, "mean_difference": 1.44, "mean_absolute_difference_as_percent_of_the_mean_size": 301.4, "mean_absolute_difference_in_changes_between_members_as_percent_of_their_mean_size": 24.5}}}]}